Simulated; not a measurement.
{"formula": "Ba3CeCr2O9", "space_group": "C2", "property": "relaxed structure and formation energy", "method": {"name": "r²SCAN+U (U = 1 eV on Ce and 1 eV on Cr)", "program": "dft", "known_error": "On oxides and halides of Ce and uranium in our tests, it missed measured formation enthalpies by 0.04 eV per atom on average."}, "notes": ["A learned potential took the relaxation's first steps, and DFT finished it. No distortion of lower symmetry was looked for, except any that an order of spins or orbitals brings, so the crystal may be unstable against one.", "The hull is built from a list of measured and predicted phases of these elements, in the same method. Most of those were relaxed by a learned potential and then loosely by DFT, which in a few left the potential's cell as it was.", "The energies of the metals with a U, and of O₂, F₂ and Cl₂, each have a shift that is fitted to measured formation enthalpies.", "A label such as Ba1 counts that element's sites, in the structure's order.", "The formation energy is relative to bcc Ba, Ce's fitted energy, Cr's fitted energy and O₂'s fitted energy.", "Its gap is called direct or indirect in the zone of the magnetic cell, which is twice as large as the crystal's primitive cell and folds its bands.", "r²SCAN+U can choose the wrong magnetic order, or give one to a crystal that really has none.", "With a U, an order of the d orbitals can distort a crystal far more than it really does."], "caution": "Some of these results are doubtful; see the notes after them.", "values": {"formation_energy_eV_per_atom": -2.869, "energy_above_hull_meV_per_atom": 67, "band_gap_eV": 0.86, "gap_is_direct": true, "least_direct_gap_eV": 0.86, "density_g_per_cm3": 6.48, "volume_Å3_per_atom": 13.67, "magnetic_order": "antiferromagnetic", "kind_of_order_is_decided_in_this_method": true, "net_moment_μB_per_formula_unit": 0.0, "dimensions_of_bonding": 3, "is_polar": true, "nearest_neighbours_Å": {"Cr–O": 1.88, "Ce–O": 2.2, "Ba–O": 2.78}, "neighbours": {"Ba1": "12 O at 2.84 to 2.93 Å [BaO₁₂ cuboctahedron]", "Ba2": "12 O at 2.78 to 3.05 Å [BaO₁₂ cuboctahedron]", "Ce": "6 O (2 at 2.20, 2 at 2.22 and 2 at 2.24 Å) [CeO₆ octahedron]", "Cr": "6 O at 1.88 to 2.16 Å [CrO₆ octahedron, uneven bonds, angles 87 to 94°]", "O1": "2 Cr at 1.97 Å (176° apart) and 4 Ba (2 at 2.83, 1 at 2.86 and 1 at 2.93 Å)", "O2, O3 and O4": "1 Cr at 1.88 to 1.95 Å, 1 Ce at 2.20 to 2.24 Å and 4 Ba at 2.84 to 3.05 Å", "O5": "2 Cr at 1.88 and 2.16 Å (177° apart) and 4 Ba at 2.78 to 2.89 Å"}, "shortest_distances_of_other_pairs_Å": {"Ba–Cr": 3.38, "Ba–Ce": 3.56, "Cr–Cr": 3.93, "Ba–Ba": 3.98}, "lowest_mixture_of_other_formulas": [{"formula": "Ba5Cr5O14", "space_group": "P-3m1", "share_of_atoms": 0.457, "formation_energy_eV_per_atom": -2.68, "structure_is_from": "the Materials Project"}, {"formula": "Ba3Cr2O8", "space_group": "C2", "share_of_atoms": 0.248, "formation_energy_eV_per_atom": -2.686, "structure_is_from": "the Materials Project"}, {"formula": "BaCeO3", "space_group": "Pnma", "share_of_atoms": 0.238, "formation_energy_eV_per_atom": -3.486, "structure_is_from": "the Materials Project"}, {"formula": "CeO2", "space_group": "Fm-3m", "share_of_atoms": 0.057, "formation_energy_eV_per_atom": -3.768, "structure_is_from": "the Materials Project"}], "energy_above_that_mixture_meV_per_atom": 67}, "structure": {"cell": {"a": 9.934, "b": 5.795, "c": 7.126, "beta": 90.69}, "sites": [["Ba", "2a", 0, 0, 0], ["Ba", "4c", 0.1675, 0.4997, 0.6818], ["Ce", "2b", 0, 0.9988, 0.5], ["Cr", "4c", 0.1647, 0.4935, 0.1559], ["O", "2a", 0, 0.5063, 0], ["O", "4c", 0.086, 0.2637, 0.3153], ["O", "4c", 0.0869, 0.7317, 0.3138], ["O", "4c", 0.1834, 0.0049, 0.6852], ["O", "4c", 0.2452, 0.2671, 0.0062]], "relaxed_in": "r²SCAN+U (U = 1 eV on Ce and 1 eV on Cr)", "before_relaxation": {"source": "a calculated one from the Alexandria database", "space_group": "P-3m1", "cell": {"a": 5.824, "c": 7.23}, "sites": [["Ba", "1a", 0, 0, 0], ["Ba", "2d", "1/3", "2/3", 0.3152], ["Ce", "1b", 0, 0, 0.5], ["Cr", "2d", "1/3", "2/3", 0.8411], ["O", "3e", 0.5, 0, 0], ["O", "6i", 0.1778, 0.8222, 0.6833]]}}, "notes_on_the_results": {"notes": ["The crystal's relaxation began in space group P-3m1 with 15 atoms in the primitive cell, and didn't keep that symmetry.", "Through its 12 O, Ba1 shares faces with 6 Ba, 2 Ce and 6 Cr, and corners with 12 Ba. Through its 12 O, Ba2 shares faces with 6 Ba, 3 Ce and 5 Cr, and corners with 12 Ba. Through its 6 O, Ce shares faces with 8 Ba, and corners with 6 Cr. Through its 6 O, Cr shares faces with 8 Ba, and corners with 3 Ce and 3 Cr (Cr–O–Cr 176 to 177°).", "No other structure of this formula was found to lie lower.", "Occupations of the f and d shells' natural orbitals, out of 1 for each spin, with U = 1 eV on Ce and 1 eV on Cr: Ce, 0.11 × 2, 0.09, 0.06, 0.05 × 2, 0.00 in both spins; Cr, majority 0.97, 0.96, 0.43, 0.38, 0.35 and minority 0.34, 0.30, 0.21, 0.16, 0.15.", "The electrons with a U may settle in several states, and this is the lowest that a search found in this cell. The orbitals with a U have less symmetry than the starting structure, and the atoms were free to follow.", "In our tests on oxides of tetravalent or pentavalent Cr, so narrow a gap in r²SCAN with a U was typically a quarter of HSE06's. So it may be several times too narrow, though the only one that we could set against measurement was too wide."]}, "run_times": {"relaxation_and_ground_state": ["The learned potential PET-OMat, first guess at the structure, which DFT may not use (15 atoms): 16 s on 4 vCPUs (AMD EPYC).", "r²SCAN+U single point, 18 runs: from 34 s (15 atoms, 48 k-points, spin-polarised) to 4.0 min (15 atoms, 4×4×4 k-mesh, spin-polarised) on 4 vCPUs, summing to 35 min.", "r²SCAN+U single point, 9 runs (spin-polarised): from 43 s (15 atoms, 60 k-points, light settings) to 2.0 min (15 atoms, 256 k-points) on 16 vCPUs, summing to 11 min.", "r²SCAN+U search for the lowest filling of the orbitals, 3 runs (spin-polarised, light settings): from 88 s (30 atoms, 9 k-points) to 3.8 min (15 atoms, 18 k-points) on 4 vCPUs (Intel Xeon), summing to 8.9 min.", "r²SCAN+U relaxation, 7 runs (spin-polarised): from 71 s (15 atoms, 84 k-points, 4 steps) to 15 min (30 atoms, 45 k-points, 12 steps) on 16 vCPUs, summing to 44 min.", "r²SCAN+U single point with band energies, 3 runs (30 atoms, 128 k-points, spin-polarised): from 74 s (bands at 53 k-points) to 5.1 min (bands at 103 k-points) on 16 vCPUs, summing to 8.2 min.", "Together these used 20 vCPU-hours."]}}